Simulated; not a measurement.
{"formula": "MgAu6Zn6", "space_group": "P6/mmm", "property": "Mössbauer parameters", "of": {"nucleus": "197Au"}, "method": {"name": "r²SCAN", "program": "dft", "known_error": "Those of linear gold(I) were 11 to 38% too small, and those of square-planar gold(III) up to 1.9 mm/s off, most of all where the measured one is near zero."}, "notes": ["Spin–orbit coupling is left out, which can move the gradients at and beside Au. In our tests it moved some heavy elements' by next to nothing, and Bi's in Bi₂Se₃ by over half.", "The line was fitted to shifts from −1.47 to +2.45 mm/s, so one outside that range may be further off."], "caution": "Some of these results are doubtful; see the notes after them.", "structure": {"cell": {"a": 5.242, "c": 8.875}, "sites": [["Mg", "1a", 0, 0, 0], ["Au", "2c", "1/3", "2/3", 0], ["Au", "2d", "1/3", "2/3", 0.5], ["Au", "2e", 0, 0, 0.3328], ["Zn", "6i", 0.5, 0, 0.2485]], "relaxed_in": "r²SCAN", "starting_structure": "a calculated one from the Alexandria database"}, "values": {"sites": {"Au1": {"isomer_shift_mm_per_s": null, "quadrupole_splitting_mm_per_s": -0.82, "Vzz_1e21_V_per_m2": -7.75, "asymmetry": 0, "Vzz_axis": "along c"}, "Au2": {"isomer_shift_mm_per_s": null, "quadrupole_splitting_mm_per_s": -0.85, "Vzz_1e21_V_per_m2": -8.04, "asymmetry": 0, "Vzz_axis": "along c"}, "Au3": {"isomer_shift_mm_per_s": null, "quadrupole_splitting_mm_per_s": 0.77, "Vzz_1e21_V_per_m2": 7.27, "asymmetry": 0, "Vzz_axis": "along c (along its bonds to Au and Mg)"}}}, "ground_state": {"method": "r²SCAN", "program": "dft", "energy_above_hull_meV_per_atom": 27, "magnetic_order": "none"}, "notes_on_the_results": {"notes": ["The parameters are for atoms at rest. Velocities are for the γ ray of 77.3 keV. The splitting has the sign of eQVzz, for the ground level's tabulated quadrupole moment Q of +547 mb (Stone, IAEA, INDC(NDS)-0833, 2021). A site's number counts its element's sites in the structure's order.", "At Au1 the isomer shift comes out as +2.85 mm/s.", "At Au2 the isomer shift comes out as +1.21 mm/s.", "At Au3 the isomer shift comes out as +3.25 mm/s.", "At Au3, a coarser mesh of k-points changes the quadrupole splitting by 0.09 mm/s.", "By Löwdin's projections in the DFT code, Au1's d orbitals hold 9.79 electrons, and dxy + dx²−y² − (dxz + dyz)/2 − dz² is +0.04, with z along the axis of Vzz; Au2's d orbitals hold 9.80 electrons, and dxy + dx²−y² − (dxz + dyz)/2 − dz² is +0.04, with z along the axis of Vzz; Au3's d orbitals hold 9.81 electrons, and dxy + dx²−y² − (dxz + dyz)/2 − dz² is −0.02, with z along the axis of Vzz. These counts move charge from anions to cations, so they compare only between sites with like neighbours, and to about 0.03 electron. A positive imbalance makes Vzz more positive, but uneven p orbitals, which aren't counted, often outweigh it.", "The isomer shift is against a source in Pt, from the density at the nucleus by a straight line that is fitted to the measured shifts of 12 sites. It misses those by nearly a fifth of their range, so the shift isn't given as a value."]}, "run_times": {"this_property": ["r²SCAN single point with electric field gradients (13 atoms, 1,008 k-points): 76 s on 4 vCPUs (Intel Xeon).", "r²SCAN single point with electric field gradients on a coarser k-mesh as a check (13 atoms, 600 k-points): 39 s on 4 vCPUs (Intel Xeon).", "r²SCAN single point (13 atoms, 600 k-points): 57 s on 4 vCPUs (Intel Xeon).", "Together these used 11 vCPU-minutes."]}}